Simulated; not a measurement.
{"material": "VSi₂ on GaAs(110)", "family": "semiconductors under one contact", "design": {"semiconductor": "GaAs", "face": "(110)", "contact": "VSi2"}, "name": "VSi₂ on GaAs(110)", "semiconductor": "GaAs", "semiconductor_face": "(110)", "contact": "VSi2", "contact_structure": "CrSi₂ type", "contact_space_group": "P6_222", "spin": "none, so any magnetic order is left out", "terminating_element": null, "segregated_element": null, "method": "Periodic cells of alternating semiconductor and contact, each with two interfaces and its own orientation of the contact, which takes the strain. The learned potential PET-MAD chose each cell's endings and arrangement. Our DFT code then relaxed all but the semiconductor's middle in r²SCAN (PAW, 480 eV). A barrier joins r²SCAN's Fermi level to the bulk's HSE06 band edges through the electrostatic potential in that middle, with spin–orbit coupling in the valence edge. It and the interface energy are means of the cell's two interfaces. The interface energy is against the bulk semiconductor and the strained contact, whose strain energy is the learned potential's, at the chemical potentials given, which are in the middle of any range that is left free, and against the pure element for any added atoms. That with no reservoir has each cell at the potentials that favour it least, of those that the two crystals allow. A relaxation has settled once its forces are under 0.12 eV/Å and the next step promises under 0.03 eV, or once they are under 0.35 eV/Å and two steps have gained under 0.03 eV.", "check_against_measurements": {"summary": "The calculated electron barriers were compared with 84 published values, for cleanly laid metals and a few silicides on 16 semiconductors, and their difference between two semiconductors under one contact was 0.42 eV off (root mean square), or 0.38 eV without two partly finished cases. Diamond, SiC, GaN and ZnO were then set aside, as their barriers had been 0.6 to 1.2 eV off in separate checks of changing the contact, and on the other eleven it was 0.30 eV off, against 0.58 eV for predicting none, with barriers that were 0.16 eV too low on average, and nearly 0.4 eV on ZnS, ZnTe and CdTe. The difference between two contacts on one III–V crystal was worse than predicting none, and so was that between two nitrides or other such compounds on Si or Ge. On Ge, counting a later comparison, six of the seven contacts that were calculated under 0.35 eV measure 0.49 to 0.60. The ordered alloys, InAs, GaSb, AlSb, AlP, BP, BAs, BeTe, CdSe, the polar faces of CdS, compound contacts on any of these but Si and Ge, hole barriers, interface energies and the effect of changing the face are unchecked.", "properties": {"electron barrier": {"bar": "missed, with an error in a change of 0.42 eV, against a bar of 0.40 and 1.50 for predicting no change, once two partly finished cases are counted", "least_change_taken_as_resolved": "0.45 eV"}}, "failed": {"a barrier's change between two contacts on one III–V crystal": "an error in a change of 0.22 eV, against a bar of 0.40 and 0.17 for predicting no change", "a barrier's change between two nitrides or other such compounds on Si or Ge": "an error in a change of 0.36 eV, against a bar of 0.40 and 0.26 for predicting no change"}}, "notes": ["arsenic's chemical potential is against its layers as r²SCAN relaxed them, which lie much further apart than in grey arsenic", "every interface is clean and at 0 K; the search lets the outer 3 to 4 Å of each crystal mix, which for a reactive metal can take up most or all of the contact, as that may be only 11 Å thick", "the search is short and can miss the lowest arrangement, and the barriers have no image lowering or band bending", "the k-mesh is shifted to leave out the zone's centre, so states at a band's very edge aren't sampled; a negative barrier means that the Fermi level lies in the band, and its size is rough", "VASP supplied the band edges' small steps from the k-mesh to the true extrema, and the spin–orbit shift"], "electron_barrier_eV": 0.59, "hole_barrier_eV": 0.63, "hse06_band_gap_eV": 1.23, "interface_energy_J_per_m2": 1.76, "interface_energy_with_no_reservoir_J_per_m2": 1.85, "values_are": "means over the cells", "cells_without_a_result": 0, "barrier_standard_error_eV": 0.1, "barrier_standard_error_is": "from the 0.14 eV by which such a contact's cells usually scatter", "chemical_potentials_against_the_elements_eV": {"Ga": -0.45, "As": -0.45, "V": -0.7, "Si": -0.35}, "cells": [{"contact_face": "(10-10)", "contact_strains_percent": [3.5, 2.2], "area_angstrom2": 90.9, "formula": "As60Ga60Si60V33", "electron_barrier_eV": 0.65, "hole_barrier_eV": 0.57, "interface_energy_J_per_m2": 1.51, "rough_electron_barriers_at_the_semiconductors_upper_and_lower_faces_from_the_field_in_its_middle_eV": [0.57, 0.73], "k_mesh": [4, 2, 1], "largest_force_eV_per_angstrom": 0.071, "relaxation_settled": true, "thickest_mixed_layer_angstrom": 0.0, "contact_atoms": 93, "contact_atoms_over_3.6_angstrom_from_the_semiconductors": 58, "structure_from_the_learned_potential": {"lattice_angstrom": [[8.019, 0.0, 0.0], [0.0, 11.341, 0.0], [1.428, -1.863, 43.749]], "species": ["Si", "Si", "Si", "Si", "Si", "Si", "V", "V", "V", "Si", "Si", "Si", "Si", "Si", "Si", "Si", "Si", "Si", "V", "V", "V", "V", "V", "V", "Si", "Si", "Si", "As", "Ga", "Ga", "As", "As", "Ga", "As", "Ga", "As", "Ga", "As", "Ga", "Ga", "Ga", "As", "As", "As", "As", "Ga", "Ga", "As", "As", "Ga", "Ga", "Ga", "Ga", "Ga", "Ga", "As", "As", "As", "As", "Ga", "As", "Ga", "As", "Ga", "As", "Ga", "As", "Ga", "As", "Ga", "As", "Ga", "As", "Ga", "As", "Ga", "As", "Ga", "As", "Ga", "As", "Ga", "As", "Ga", "As", "Ga", "As", "Ga", "As", "Ga", "As", "Ga", "As", "Ga", "As", "Ga", "As", "Ga", "As", "Ga", "As", "Ga", "As", "Ga", "As", "Ga", "As", "Ga", "As", "Ga", "As", "Ga", "As", "Ga", "As", "As", "As", "As", "As", "Ga", "Ga", "Ga", "Ga", "Ga", "Ga", "As", "As", "Ga", "Ga", "As", "As", "As", "Ga", "As", "Ga", "Ga", "As", "Ga", "As", "Ga", "Ga", "As", "As", "As", "As", "Ga", "Ga", "Si", "Si", "Si", "V", "V", "V", "V", "V", "V", "Si", "Si", "Si", "Si", "Si", "Si", "Si", "Si", "Si", "V", "V", "V", "Si", "Si", "Si", "Si", "Si", "Si", "Si", "Si", "Si", "V", "V", "V", "V", "V", "V", "Si", "Si", "Si", "Si", "Si", "Si", "Si", "Si", "Si", "V", "V", "V", "Si", "Si", "Si", "Si", "Si", "Si", "Si", "Si", "Si", "V", "V", "V", "V", "V", "V", "Si", "Si", "Si"], "cartesian_positions_angstrom": [[2.674, 0.473, -18.638], [0.017, 4.265, -18.63], [7.608, 1.06, -18.633], [5.348, 8.036, -18.61], [2.272, 8.612, -18.603], [4.951, 4.855, -18.601], [7.817, 8.317, -18.011], [5.14, 0.778, -17.999], [2.489, 4.549, -17.98], [1.397, 2.304, -17.423], [6.251, 3.008, -17.42], [0.877, 10.584, -17.343], [4.045, 9.878, -17.335], [6.728, 6.09, -17.282], [3.578, 6.796, -17.233], [3.855, 2.626, -16.791], [1.126, 6.389, -16.73], [6.436, 10.34, -16.635], [5.43, 8.088, -16.096], [2.665, 0.496, -16.091], [0.067, 4.08, -16.089], [7.627, 1.195, -16.061], [2.162, 8.671, -16.044], [4.977, 4.812, -16.044], [7.759, 8.538, -15.585], [2.523, 4.286, -15.514], [5.118, 0.82, -15.446], [6.174, 2.978, -14.621], [3.918, 10.004, -14.582], [0.771, 10.613, -14.55], [1.528, 2.164, -14.52], [5.955, 6.876, -14.041], [0.123, 5.62, -14.024], [2.025, 7.264, -13.924], [3.803, 5.625, -13.786], [0.054, 9.883, -12.159], [6.021, 3.05, -12.072], [4.074, 9.851, -12.088], [1.85, 2.844, -12.038], [6.045, 8.42, -12.011], [2.049, 8.509, -11.852], [0.004, 4.398, -11.896], [3.888, 4.205, -11.864], [6.039, 1.44, -10.172], [1.988, 1.358, -10.106], [4.048, 11.358, -10.136], [8.002, 11.3, -10.133], [6.02, 7.072, -9.968], [2.02, 7.093, -9.897], [3.996, 5.667, -9.912], [0.019, 5.713, -9.878], [6.024, 2.789, -8.066], [2.009, 2.79, -8.055], [6.003, 8.53, -8.006], [2.011, 8.566, -7.976], [4.02, 9.975, -8.059], [8.003, 9.951, -8.051], [4.019, 4.203, -7.98], [0.007, 4.207, -7.979], [0.0, 0.0, -6.015], [6.015, 7.088, -6.015], [0.0, 5.671, -6.015], [6.015, 1.418, -6.015], [4.01, 0.0, -6.015], [2.005, 7.088, -6.015], [4.01, 5.671, -6.015], [2.005, 1.418, -6.015], [2.005, 2.835, -4.01], [0.0, 9.924, -4.01], [2.005, 8.506, -4.01], [0.0, 4.253, -4.01], [6.015, 2.835, -4.01], [4.01, 9.924, -4.01], [6.015, 8.506, -4.01], [4.01, 4.253, -4.01], [4.01, 5.671, -2.005], [2.005, 1.418, -2.005], [4.01, 11.341, -2.005], [2.005, 7.088, -2.005], [8.019, 5.671, -2.005], [6.015, 1.418, -2.005], [8.019, 11.341, -2.005], [6.015, 7.088, -2.005], [6.015, 8.506, 0.0], [4.01, 4.253, 0.0], [6.015, 2.835, 0.0], [4.01, 9.924, 0.0], [2.005, 8.506, 0.0], [0.0, 4.253, 0.0], [2.005, 2.835, 0.0], [0.0, 9.924, 0.0], [0.0, 0.0, 2.005], [6.015, 7.088, 2.005], [0.0, 5.671, 2.005], [6.015, 1.418, 2.005], [4.01, 0.0, 2.005], [2.005, 7.088, 2.005], [4.01, 5.671, 2.005], [2.005, 1.418, 2.005], [2.005, 2.835, 4.01], [0.0, 9.924, 4.01], [2.005, 8.506, 4.01], [0.0, 4.253, 4.01], [6.015, 2.835, 4.01], [4.01, 9.924, 4.01], [6.015, 8.506, 4.01], [4.01, 4.253, 4.01], [4.01, 5.671, 6.015], [2.005, 1.418, 6.015], [4.01, 0.0, 6.015], [2.005, 7.088, 6.015], [0.0, 5.671, 6.015], [6.015, 1.418, 6.015], [0.0, 0.0, 6.015], [6.015, 7.088, 6.015], [0.0, 4.207, 7.974], [4.016, 4.208, 7.998], [4.008, 9.973, 8.054], [8.004, 9.945, 8.054], [2.009, 8.559, 7.972], [5.993, 8.537, 7.995], [6.018, 2.786, 8.061], [2.007, 2.793, 8.057], [-0.009, 5.744, 9.843], [3.998, 5.65, 9.954], [2.019, 7.077, 9.899], [5.998, 7.09, 9.965], [4.025, 11.344, 10.127], [-0.002, 11.295, 10.134], [1.986, 1.375, 10.119], [6.026, 1.403, 10.144], [7.996, 4.353, 11.815], [1.997, 8.542, 11.805], [3.888, 4.21, 11.939], [6.034, 8.469, 11.977], [5.995, 2.988, 12.032], [4.048, 9.877, 12.105], [1.863, 2.839, 12.085], [0.045, 9.91, 12.194], [7.575, 5.324, 13.958], [3.902, 5.516, 13.962], [2.371, 7.408, 13.957], [5.925, 7.044, 14.02], [1.483, 2.296, 14.571], [6.33, 2.791, 14.603], [4.057, 10.17, 14.643], [0.894, 10.466, 14.644], [6.5, 10.353, 15.477], [3.922, 2.635, 15.522], [1.12, 6.334, 15.582], [5.081, 4.797, 16.07], [7.68, 1.153, 16.083], [0.145, 4.098, 16.086], [2.34, 8.707, 16.094], [5.471, 8.18, 16.111], [2.72, 0.528, 16.133], [7.893, 8.437, 16.634], [2.6, 4.565, 16.723], [5.21, 0.77, 16.743], [3.723, 6.771, 17.265], [6.779, 6.193, 17.288], [4.071, 9.976, 17.393], [1.025, 10.546, 17.399], [6.375, 2.951, 17.428], [1.43, 2.388, 17.436], [1.24, 6.465, 17.984], [6.559, 10.258, 18.019], [3.907, 2.679, 18.021], [5.001, 4.932, 18.606], [0.14, 4.242, 18.64], [5.482, 8.01, 18.634], [2.322, 8.69, 18.65], [7.662, 1.128, 18.658], [2.799, 0.458, 18.662], [5.234, 0.794, 19.272], [7.91, 8.358, 19.234], [2.577, 4.579, 19.253], [4.126, 9.935, 19.956], [6.81, 6.155, 19.926], [1.46, 2.38, 19.957], [0.988, 10.552, 19.954], [3.672, 6.777, 19.929], [6.347, 3.0, 19.959], [6.568, 10.241, 20.621], [1.228, 6.468, 20.608], [3.903, 2.69, 20.622], [2.764, 0.506, 21.257], [5.438, 8.062, 21.255], [0.096, 4.292, 21.26], [2.36, 8.642, 21.262], [5.04, 4.869, 21.254], [7.708, 1.085, 21.26], [5.235, 0.798, 21.884], [7.907, 8.354, 21.882], [2.567, 4.578, 21.883], [0.985, 10.588, 22.503], [3.661, 6.807, 22.51], [6.339, 3.036, 22.515], [4.138, 9.899, 22.508], [6.813, 6.127, 22.511], [1.473, 2.344, 22.506], [3.906, 2.693, 23.154], [6.574, 10.244, 23.145], [1.227, 6.464, 23.147], [2.794, 0.483, 23.802], [5.458, 8.047, 23.824], [0.124, 4.265, 23.832], [7.683, 1.112, 23.804], [2.323, 8.66, 23.826], [5.016, 4.888, 23.841], [5.24, 0.804, 24.48], [7.898, 8.358, 24.519], [2.574, 4.577, 24.508]]}, "structure_relaxed_in_r2scan": {"lattice_angstrom": [[8.019, 0.0, 0.0], [0.0, 11.341, 0.0], [1.429, -1.836, 43.774]], "species": ["Si", "Si", "Si", "Si", "Si", "Si", "V", "V", "V", "Si", "Si", "Si", "Si", "Si", "Si", "Si", "Si", "Si", "V", "V", "V", "V", "V", "V", "Si", "Si", "Si", "As", "Ga", "Ga", "As", "As", "Ga", "As", "Ga", "As", "Ga", "As", "Ga", "Ga", "Ga", "As", "As", "As", "As", "Ga", "Ga", "As", "As", "Ga", "Ga", "Ga", "Ga", "Ga", "Ga", "As", "As", "As", "As", "Ga", "As", "Ga", "As", "Ga", "As", "Ga", "As", "Ga", "As", "Ga", "As", "Ga", "As", "Ga", "As", "Ga", "As", "Ga", "As", "Ga", "As", "Ga", "As", "Ga", "As", "Ga", "As", "Ga", "As", "Ga", "As", "Ga", "As", "Ga", "As", "Ga", "As", "Ga", "As", "Ga", "As", "Ga", "As", "Ga", "As", "Ga", "As", "Ga", "As", "Ga", "As", "Ga", "As", "Ga", "As", "As", "As", "As", "As", "Ga", "Ga", "Ga", "Ga", "Ga", "Ga", "As", "As", "Ga", "Ga", "As", "As", "As", "Ga", "As", "Ga", "Ga", "As", "Ga", "As", "Ga", "Ga", "As", "As", "As", "As", "Ga", "Ga", "Si", "Si", "Si", "V", "V", "V", "V", "V", "V", "Si", "Si", "Si", "Si", "Si", "Si", "Si", "Si", "Si", "V", "V", "V", "Si", "Si", "Si", "Si", "Si", "Si", "Si", "Si", "Si", "V", "V", "V", "V", "V", "V", "Si", "Si", "Si", "Si", "Si", "Si", "Si", "Si", "Si", "V", "V", "V", "Si", "Si", "Si", "Si", "Si", "Si", "Si", "Si", "Si", "V", "V", "V", "V", "V", "V", "Si", "Si", "Si"], "cartesian_positions_angstrom": [[2.691, 0.446, -18.634], [0.02, 4.238, -18.629], [7.616, 1.06, -18.619], [5.347, 8.017, -18.609], [2.278, 8.6, -18.603], [4.934, 4.852, -18.604], [7.822, 8.274, -17.975], [5.154, 0.768, -18.019], [2.481, 4.548, -18.017], [1.422, 2.293, -17.422], [6.248, 2.988, -17.405], [0.864, 10.578, -17.324], [4.032, 9.878, -17.34], [6.746, 6.046, -17.294], [3.569, 6.785, -17.209], [3.864, 2.617, -16.791], [1.139, 6.371, -16.751], [6.396, 10.382, -16.597], [5.434, 8.098, -16.114], [2.667, 0.463, -16.108], [0.059, 4.055, -16.09], [7.678, 1.214, -16.054], [2.166, 8.695, -16.067], [4.983, 4.821, -16.045], [7.738, 8.625, -15.554], [2.534, 4.304, -15.537], [5.114, 0.845, -15.444], [6.15, 2.952, -14.604], [3.948, 10.001, -14.569], [0.768, 10.673, -14.495], [1.589, 2.188, -14.542], [5.959, 6.878, -14.042], [0.135, 5.595, -14.006], [1.978, 7.284, -13.903], [3.773, 5.644, -13.784], [0.047, 9.92, -12.151], [6.012, 3.037, -12.08], [4.085, 9.874, -12.083], [1.859, 2.845, -12.071], [6.049, 8.428, -12.01], [2.048, 8.549, -11.842], [0.0, 4.389, -11.877], [3.886, 4.22, -11.853], [6.031, 1.452, -10.156], [1.983, 1.368, -10.113], [4.043, 11.368, -10.126], [7.993, 11.315, -10.117], [6.021, 7.076, -9.965], [2.021, 7.102, -9.9], [3.997, 5.679, -9.911], [0.021, 5.722, -9.876], [6.023, 2.799, -8.061], [2.009, 2.793, -8.061], [6.0, 8.537, -8.003], [2.01, 8.568, -7.974], [4.015, 9.979, -8.056], [8.002, 9.952, -8.047], [4.016, 4.21, -7.978], [0.008, 4.211, -7.976], [0.0, 0.0, -6.015], [6.015, 7.088, -6.015], [0.0, 5.671, -6.015], [6.015, 1.418, -6.015], [4.01, 0.0, -6.015], [2.005, 7.088, -6.015], [4.01, 5.671, -6.015], [2.005, 1.418, -6.015], [2.005, 2.835, -4.01], [0.0, 9.924, -4.01], [2.005, 8.506, -4.01], [0.0, 4.253, -4.01], [6.015, 2.835, -4.01], [4.01, 9.924, -4.01], [6.015, 8.506, -4.01], [4.01, 4.253, -4.01], [4.01, 5.671, -2.005], [2.005, 1.418, -2.005], [4.01, 11.341, -2.005], [2.005, 7.088, -2.005], [8.019, 5.671, -2.005], [6.015, 1.418, -2.005], [8.019, 11.341, -2.005], [6.015, 7.088, -2.005], [6.015, 8.506, 0.0], [4.01, 4.253, 0.0], [6.015, 2.835, 0.0], [4.01, 9.924, 0.0], [2.005, 8.506, 0.0], [0.0, 4.253, 0.0], [2.005, 2.835, 0.0], [0.0, 9.924, 0.0], [0.0, 0.0, 2.005], [6.015, 7.088, 2.005], [0.0, 5.671, 2.005], [6.015, 1.418, 2.005], [4.01, 0.0, 2.005], [2.005, 7.088, 2.005], [4.01, 5.671, 2.005], [2.005, 1.418, 2.005], [2.005, 2.835, 4.01], [0.0, 9.924, 4.01], [2.005, 8.506, 4.01], [0.0, 4.253, 4.01], [6.015, 2.835, 4.01], [4.01, 9.924, 4.01], [6.015, 8.506, 4.01], [4.01, 4.253, 4.01], [4.01, 5.671, 6.015], [2.005, 1.418, 6.015], [4.01, 0.0, 6.015], [2.005, 7.088, 6.015], [0.0, 5.671, 6.015], [6.015, 1.418, 6.015], [0.0, 0.0, 6.015], [6.015, 7.088, 6.015], [0.002, 4.208, 7.973], [4.016, 4.205, 7.993], [4.008, 9.97, 8.051], [8.003, 9.941, 8.049], [2.01, 8.557, 7.973], [5.993, 8.534, 7.996], [6.019, 2.788, 8.062], [2.006, 2.792, 8.059], [-0.005, 5.742, 9.852], [4.002, 5.645, 9.953], [2.026, 7.075, 9.901], [5.996, 7.083, 9.963], [4.024, 11.346, 10.12], [-0.007, 11.286, 10.13], [1.98, 1.368, 10.109], [6.028, 1.4, 10.137], [8.004, 4.326, 11.795], [1.997, 8.55, 11.804], [3.889, 4.207, 11.924], [6.018, 8.46, 11.982], [5.992, 2.968, 12.051], [4.046, 9.893, 12.1], [1.88, 2.81, 12.1], [0.036, 9.911, 12.198], [7.562, 5.307, 13.928], [3.861, 5.494, 13.973], [2.325, 7.397, 13.962], [5.888, 7.016, 14.022], [1.527, 2.294, 14.558], [6.306, 2.749, 14.589], [4.105, 10.185, 14.626], [0.852, 10.443, 14.628], [6.509, 10.375, 15.495], [3.916, 2.631, 15.502], [1.096, 6.304, 15.58], [5.104, 4.798, 16.068], [7.713, 1.174, 16.094], [0.116, 4.088, 16.064], [2.411, 8.765, 16.094], [5.448, 8.196, 16.13], [2.73, 0.513, 16.135], [7.892, 8.467, 16.682], [2.614, 4.582, 16.709], [5.216, 0.775, 16.721], [3.728, 6.775, 17.252], [6.786, 6.208, 17.272], [4.086, 10.02, 17.409], [1.02, 10.57, 17.387], [6.371, 2.945, 17.409], [1.448, 2.408, 17.409], [1.251, 6.504, 17.984], [6.554, 10.252, 18.038], [3.907, 2.698, 18.01], [5.01, 4.936, 18.605], [0.127, 4.262, 18.627], [5.484, 8.016, 18.634], [2.338, 8.716, 18.643], [7.674, 1.134, 18.647], [2.794, 0.486, 18.657], [5.242, 0.811, 19.275], [7.916, 8.373, 19.245], [2.572, 4.59, 19.249], [4.129, 9.955, 19.96], [6.814, 6.169, 19.918], [1.459, 2.4, 19.957], [0.995, 10.563, 19.965], [3.668, 6.786, 19.924], [6.354, 3.006, 19.948], [6.571, 10.249, 20.621], [1.232, 6.482, 20.615], [3.908, 2.704, 20.618], [2.767, 0.521, 21.268], [5.442, 8.071, 21.261], [0.097, 4.3, 21.261], [2.36, 8.656, 21.269], [5.043, 4.884, 21.256], [7.711, 1.095, 21.265], [5.24, 0.811, 21.891], [7.91, 8.366, 21.89], [2.568, 4.59, 21.891], [0.989, 10.597, 22.529], [3.667, 6.816, 22.523], [6.338, 3.039, 22.529], [4.142, 9.914, 22.522], [6.817, 6.137, 22.526], [1.469, 2.363, 22.523], [3.906, 2.706, 23.155], [6.58, 10.255, 23.159], [1.226, 6.474, 23.167], [2.805, 0.501, 23.822], [5.476, 8.055, 23.839], [0.12, 4.279, 23.852], [7.682, 1.127, 23.825], [2.324, 8.67, 23.851], [5.014, 4.9, 23.855], [5.246, 0.814, 24.488], [7.907, 8.381, 24.541], [2.574, 4.579, 24.51]]}}, {"contact_face": "(0001)", "contact_strains_percent": [2.2, 0.1], "area_angstrom2": 90.9, "formula": "As52Ga52Si70V35", "electron_barrier_eV": 0.53, "hole_barrier_eV": 0.69, "interface_energy_J_per_m2": 2.01, "k_mesh": [4, 2, 1], "largest_force_eV_per_angstrom": 0.079, "relaxation_settled": true, "thickest_mixed_layer_angstrom": 0.0, "contact_atoms": 105, "contact_atoms_over_3.6_angstrom_from_the_semiconductors": 75, "structure_from_the_learned_potential": {"lattice_angstrom": [[-8.019, 0.0, 0.0], [-4.01, -11.341, 0.0], [1.414, -4.484, 41.214]], "species": ["V", "Si", "V", "V", "Si", "Si", "Si", "Si", "Si", "Si", "Si", "Si", "Si", "V", "V", "V", "Si", "V", "Si", "Si", "V", "V", "Si", "Si", "Si", "V", "Si", "Si", "Si", "Si", "As", "Ga", "Ga", "Ga", "As", "As", "As", "Ga", "As", "As", "As", "Ga", "Ga", "As", "Ga", "Ga", "Ga", "Ga", "Ga", "Ga", "As", "As", "As", "As", "Ga", "As", "Ga", "As", "Ga", "As", "Ga", "As", "Ga", "As", "Ga", "As", "Ga", "As", "Ga", "As", "Ga", "As", "Ga", "As", "Ga", "As", "Ga", "As", "Ga", "As", "Ga", "As", "Ga", "As", "Ga", "As", "Ga", "As", "Ga", "As", "Ga", "As", "Ga", "As", "Ga", "As", "Ga", "As", "Ga", "As", "Ga", "As", "Ga", "As", "Ga", "As", "Ga", "As", "Ga", "As", "As", "As", "As", "As", "Ga", "Ga", "Ga", "Ga", "Ga", "Ga", "Ga", "Ga", "As", "As", "As", "As", "As", "As", "As", "Ga", "Ga", "Ga", "Ga", "As", "Si", "Si", "Si", "V", "Si", "Si", "V", "V", "Si", "Si", "Si", "Si", "V", "V", "Si", "Si", "Si", "Si", "Si", "V", "V", "Si", "Si", "V", "V", "Si", "V", "Si", "Si", "Si", "Si", "Si", "Si", "Si", "Si", "V", "V", "V", "V", "V", "Si", "Si", "Si", "Si", "Si", "Si", "Si", "Si", "Si", "Si", "Si", "Si", "Si", "Si", "Si", "V", "V", "V", "V", "V", "V", "V", "V", "V", "V", "Si", "Si", "Si", "Si", "Si", "Si", "Si", "Si", "Si", "Si"], "cartesian_positions_angstrom": [[-2.795, -5.488, -16.501], [-1.476, -3.233, -16.493], [-10.795, -10.042, -16.467], [-6.778, -3.248, -16.469], [-5.503, -0.956, -16.45], [-4.082, -3.243, -16.443], [-8.097, -0.963, -16.453], [-8.104, -5.495, -16.441], [-9.495, -7.765, -16.431], [-4.074, -7.781, -16.426], [-5.495, -5.491, -16.412], [-8.088, -10.044, -16.39], [-5.483, -10.056, -16.4], [-2.805, -0.945, -16.421], [-6.782, -7.766, -16.322], [-4.83, -2.12, -14.43], [-2.113, -2.137, -14.445], [-8.848, -4.302, -14.411], [-10.12, -6.555, -14.404], [-7.434, -2.104, -14.397], [-4.73, -6.636, -14.382], [-8.825, -8.877, -14.361], [-6.077, 0.182, -14.354], [-3.41, -8.935, -14.338], [-3.474, -4.381, -14.34], [-0.701, 0.1, -14.31], [-6.051, -9.027, -14.25], [-6.106, -4.356, -14.233], [-7.481, -6.462, -14.207], [-3.5, 0.182, -14.154], [-3.737, -1.427, -12.194], [-6.129, -2.613, -12.138], [-1.641, -3.012, -12.089], [-10.136, -8.645, -12.054], [-7.926, -7.321, -12.033], [-3.991, -7.022, -11.978], [-8.127, -1.073, -11.988], [-5.853, -8.562, -11.833], [-6.061, -4.188, -10.181], [-2.009, -4.269, -10.019], [-10.001, -9.94, -9.988], [-8.047, -5.676, -10.076], [-4.026, -0.048, -10.071], [-6.014, -10.0, -9.917], [-4.047, -5.606, -10.033], [-7.99, 0.034, -9.869], [-6.018, -2.88, -8.058], [-1.996, -2.844, -8.015], [-10.01, -8.479, -8.013], [-6.018, -8.488, -7.991], [-4.017, -1.453, -8.052], [-8.004, -7.066, -8.043], [-4.018, -7.064, -8.038], [-8.002, -1.46, -7.97], [-8.019, -5.671, -6.015], [-10.024, -9.924, -6.015], [-4.01, -5.671, -6.015], [-6.015, -9.924, -6.015], [-4.01, 0.0, -6.015], [-6.015, -4.253, -6.015], [0.0, 0.0, -6.015], [-2.005, -4.253, -6.015], [-6.015, -2.835, -4.01], [-8.019, -7.088, -4.01], [-2.005, -2.835, -4.01], [-4.01, -7.088, -4.01], [-6.015, -8.506, -4.01], [-4.01, -1.418, -4.01], [-10.024, -8.506, -4.01], [-8.019, -1.418, -4.01], [-4.01, 0.0, -2.005], [-6.015, -4.253, -2.005], [0.0, 0.0, -2.005], [-2.005, -4.253, -2.005], [-4.01, -5.671, -2.005], [-6.015, -9.924, -2.005], [-8.019, -5.671, -2.005], [-10.024, -9.924, -2.005], [-6.015, -8.506, 0.0], [-4.01, -1.418, 0.0], [-10.024, -8.506, 0.0], [-8.019, -1.418, 0.0], [-2.005, -2.835, 0.0], [-4.01, -7.088, 0.0], [-6.015, -2.835, 0.0], [-8.019, -7.088, 0.0], [-4.01, -5.671, 2.005], [-6.015, -9.924, 2.005], [-8.019, -5.671, 2.005], [-10.024, -9.924, 2.005], [0.0, 0.0, 2.005], [-2.005, -4.253, 2.005], [-4.01, 0.0, 2.005], [-6.015, -4.253, 2.005], [-2.005, -2.835, 4.01], [-4.01, -7.088, 4.01], [-6.015, -2.835, 4.01], [-8.019, -7.088, 4.01], [-10.024, -8.506, 4.01], [-8.019, -1.418, 4.01], [-6.015, -8.506, 4.01], [-4.01, -1.418, 4.01], [0.0, 0.0, 6.015], [-2.005, -4.253, 6.015], [-4.01, 0.0, 6.015], [-6.015, -4.253, 6.015], [-8.019, -5.671, 6.015], [-10.024, -9.924, 6.015], [-4.01, -5.671, 6.015], [-6.015, -9.924, 6.015], [-8.033, -1.48, 7.969], [-3.99, -1.451, 8.012], [-4.016, -7.075, 8.027], [-8.046, -7.068, 8.067], [-6.039, -8.476, 7.998], [-5.994, -2.845, 8.015], [-10.044, -8.491, 8.021], [-2.006, -2.884, 8.042], [-8.065, 0.027, 9.853], [-3.983, -0.026, 9.994], [-7.979, -5.596, 10.038], [-3.939, -5.704, 10.063], [-10.015, -9.999, 9.968], [-6.056, -9.9, 9.982], [-5.943, -4.261, 10.029], [-1.981, -4.21, 10.153], [-3.869, -7.184, 12.001], [-7.961, -1.139, 12.009], [-4.209, -1.376, 12.051], [-5.99, -8.566, 12.064], [-6.251, -2.942, 12.066], [-2.009, -2.64, 12.094], [-10.904, -9.44, 12.151], [-7.508, -6.456, 12.4], [-4.686, 0.22, 14.107], [-2.089, -4.344, 14.204], [-4.663, -4.324, 14.266], [-7.395, 0.231, 14.261], [-8.882, -6.546, 14.294], [-2.078, 0.233, 14.306], [-7.352, -8.8, 14.305], [-7.35, -4.294, 14.322], [-4.76, -8.877, 14.336], [-8.785, -2.03, 14.345], [-5.952, -6.496, 14.358], [-9.961, -8.838, 14.346], [-3.357, -2.057, 14.387], [-3.414, -6.586, 14.399], [-5.997, -2.034, 14.428], [-6.018, 0.206, 16.352], [-8.732, -4.284, 16.361], [-0.713, 0.252, 16.373], [-6.023, -4.322, 16.377], [-7.406, -6.567, 16.378], [-3.365, -8.848, 16.399], [-6.059, -8.872, 16.397], [-8.695, -8.828, 16.409], [-3.39, 0.216, 16.419], [-7.39, -2.04, 16.416], [-2.024, -2.072, 16.438], [-3.355, -4.312, 16.438], [-4.688, -2.018, 16.446], [-10.058, -6.599, 16.452], [-4.716, -6.556, 16.459], [-4.076, -0.903, 18.519], [-4.082, -9.987, 18.486], [-8.088, -7.703, 18.498], [-4.08, -5.438, 18.517], [-8.088, -3.179, 18.492], [-1.368, -0.902, 18.505], [-9.39, -9.98, 18.493], [-5.388, -7.718, 18.504], [-9.388, -5.438, 18.508], [-5.384, -3.18, 18.503], [-6.677, -0.894, 18.487], [-6.679, -9.985, 18.498], [-10.699, -7.719, 18.509], [-6.689, -5.439, 18.483], [-2.669, -3.173, 18.521], [-8.737, -2.068, 20.601], [-4.729, 0.207, 20.595], [-4.722, -8.875, 20.587], [-8.74, -6.602, 20.591], [-4.723, -4.326, 20.599], [-2.022, 0.252, 20.602], [-10.054, -8.827, 20.586], [-6.037, -6.549, 20.584], [-2.025, -4.285, 20.605], [-6.045, -2.014, 20.593], [-3.374, -2.04, 20.609], [-7.39, 0.225, 20.596], [-7.387, -8.848, 20.588], [-3.377, -6.578, 20.596], [-7.388, -4.31, 20.597], [-7.392, -2.05, 22.694], [-3.374, 0.225, 22.678], [-3.382, -8.854, 22.672], [-7.385, -6.575, 22.662], [-3.372, -4.3, 22.684], [-0.719, 0.228, 22.716], [-8.735, -8.826, 22.652], [-4.722, -6.561, 22.674], [-8.733, -4.281, 22.692], [-4.716, -2.015, 22.684], [-2.02, -2.054, 22.728], [-6.055, 0.189, 22.678], [-6.04, -8.882, 22.672], [-10.048, -6.592, 22.689], [-6.041, -4.336, 22.676]]}, "structure_relaxed_in_r2scan": {"lattice_angstrom": [[-8.019, 0.0, 0.0], [-4.01, -11.341, 0.0], [1.463, -4.46, 41.273]], "species": ["V", "Si", "V", "V", "Si", "Si", "Si", "Si", "Si", "Si", "Si", "Si", "Si", "V", "V", "V", "Si", "V", "Si", "Si", "V", "V", "Si", "Si", "Si", "V", "Si", "Si", "Si", "Si", "As", "Ga", "Ga", "Ga", "As", "As", "As", "Ga", "As", "As", "As", "Ga", "Ga", "As", "Ga", "Ga", "Ga", "Ga", "Ga", "Ga", "As", "As", "As", "As", "Ga", "As", "Ga", "As", "Ga", "As", "Ga", "As", "Ga", "As", "Ga", "As", "Ga", "As", "Ga", "As", "Ga", "As", "Ga", "As", "Ga", "As", "Ga", "As", "Ga", "As", "Ga", "As", "Ga", "As", "Ga", "As", "Ga", "As", "Ga", "As", "Ga", "As", "Ga", "As", "Ga", "As", "Ga", "As", "Ga", "As", "Ga", "As", "Ga", "As", "Ga", "As", "Ga", "As", "Ga", "As", "As", "As", "As", "As", "Ga", "Ga", "Ga", "Ga", "Ga", "Ga", "Ga", "Ga", "As", "As", "As", "As", "As", "As", "As", "Ga", "Ga", "Ga", "Ga", "As", "Si", "Si", "Si", "V", "Si", "Si", "V", "V", "Si", "Si", "Si", "Si", "V", "V", "Si", "Si", "Si", "Si", "Si", "V", "V", "Si", "Si", "V", "V", "Si", "V", "Si", "Si", "Si", "Si", "Si", "Si", "Si", "Si", "V", "V", "V", "V", "V", "Si", "Si", "Si", "Si", "Si", "Si", "Si", "Si", "Si", "Si", "Si", "Si", "Si", "Si", "Si", "V", "V", "V", "V", "V", "V", "V", "V", "V", "V", "Si", "Si", "Si", "Si", "Si", "Si", "Si", "Si", "Si", "Si"], "cartesian_positions_angstrom": [[-2.826, -5.514, -16.536], [-1.535, -3.248, -16.518], [-10.813, -10.065, -16.49], [-6.83, -3.278, -16.491], [-5.545, -0.989, -16.464], [-4.13, -3.268, -16.479], [-8.135, -0.99, -16.462], [-8.151, -5.509, -16.462], [-9.555, -7.79, -16.455], [-4.101, -7.794, -16.435], [-5.536, -5.518, -16.424], [-8.125, -10.082, -16.422], [-5.498, -10.09, -16.41], [-2.838, -0.973, -16.435], [-6.828, -7.796, -16.29], [-4.882, -2.178, -14.43], [-2.208, -2.193, -14.431], [-8.919, -4.334, -14.426], [-10.14, -6.568, -14.406], [-7.465, -2.163, -14.408], [-4.797, -6.668, -14.381], [-8.848, -8.907, -14.412], [-6.143, 0.163, -14.356], [-3.454, -8.968, -14.339], [-3.548, -4.416, -14.381], [-0.701, 0.081, -14.282], [-6.132, -9.144, -14.222], [-6.195, -4.373, -14.222], [-7.557, -6.456, -14.182], [-3.581, 0.134, -14.178], [-3.635, -1.405, -12.249], [-6.066, -2.574, -12.122], [-1.427, -3.061, -12.106], [-10.135, -8.646, -12.08], [-7.926, -7.321, -11.993], [-3.945, -6.98, -12.005], [-8.04, -1.038, -11.965], [-5.82, -8.541, -11.866], [-6.05, -4.171, -10.163], [-2.005, -4.243, -10.017], [-9.961, -9.93, -9.996], [-8.045, -5.661, -10.064], [-3.961, -0.032, -10.081], [-5.966, -9.96, -9.917], [-4.042, -5.595, -10.032], [-7.957, 0.057, -9.839], [-6.006, -2.87, -8.053], [-1.99, -2.843, -8.015], [-9.988, -8.475, -8.016], [-6.007, -8.47, -7.986], [-4.001, -1.439, -8.052], [-7.993, -7.055, -8.033], [-4.001, -7.059, -8.037], [-7.997, -1.456, -7.961], [-8.019, -5.671, -6.015], [-10.024, -9.924, -6.015], [-4.01, -5.671, -6.015], [-6.015, -9.924, -6.015], [-4.01, 0.0, -6.015], [-6.015, -4.253, -6.015], [0.0, 0.0, -6.015], [-2.005, -4.253, -6.015], [-6.015, -2.835, -4.01], [-8.019, -7.088, -4.01], [-2.005, -2.835, -4.01], [-4.01, -7.088, -4.01], [-6.015, -8.506, -4.01], [-4.01, -1.418, -4.01], [-10.024, -8.506, -4.01], [-8.019, -1.418, -4.01], [-4.01, 0.0, -2.005], [-6.015, -4.253, -2.005], [0.0, 0.0, -2.005], [-2.005, -4.253, -2.005], [-4.01, -5.671, -2.005], [-6.015, -9.924, -2.005], [-8.019, -5.671, -2.005], [-10.024, -9.924, -2.005], [-6.015, -8.506, 0.0], [-4.01, -1.418, 0.0], [-10.024, -8.506, 0.0], [-8.019, -1.418, 0.0], [-2.005, -2.835, 0.0], [-4.01, -7.088, 0.0], [-6.015, -2.835, 0.0], [-8.019, -7.088, 0.0], [-4.01, -5.671, 2.005], [-6.015, -9.924, 2.005], [-8.019, -5.671, 2.005], [-10.024, -9.924, 2.005], [0.0, 0.0, 2.005], [-2.005, -4.253, 2.005], [-4.01, 0.0, 2.005], [-6.015, -4.253, 2.005], [-2.005, -2.835, 4.01], [-4.01, -7.088, 4.01], [-6.015, -2.835, 4.01], [-8.019, -7.088, 4.01], [-10.024, -8.506, 4.01], [-8.019, -1.418, 4.01], [-6.015, -8.506, 4.01], [-4.01, -1.418, 4.01], [0.0, 0.0, 6.015], [-2.005, -4.253, 6.015], [-4.01, 0.0, 6.015], [-6.015, -4.253, 6.015], [-8.019, -5.671, 6.015], [-10.024, -9.924, 6.015], [-4.01, -5.671, 6.015], [-6.015, -9.924, 6.015], [-8.03, -1.494, 7.944], [-3.983, -1.45, 7.995], [-4.019, -7.052, 8.032], [-8.049, -7.037, 8.07], [-6.046, -8.444, 7.98], [-5.983, -2.843, 8.014], [-10.045, -8.474, 8.024], [-2.008, -2.893, 8.047], [-8.059, 0.041, 9.787], [-3.972, -0.043, 9.982], [-7.958, -5.568, 10.064], [-3.936, -5.693, 10.091], [-10.007, -10.001, 9.941], [-6.05, -9.903, 9.921], [-5.931, -4.21, 10.049], [-1.988, -4.175, 10.175], [-3.842, -7.204, 12.013], [-8.093, -1.072, 11.964], [-4.365, -1.266, 12.1], [-5.994, -8.656, 12.035], [-6.457, -2.877, 12.062], [-2.151, -2.539, 12.085], [-10.929, -9.51, 12.152], [-7.432, -6.487, 12.408], [-4.655, 0.261, 14.029], [-2.062, -4.347, 14.215], [-4.589, -4.321, 14.281], [-7.429, 0.239, 14.255], [-8.86, -6.515, 14.283], [-2.072, 0.209, 14.305], [-7.345, -8.806, 14.311], [-7.358, -4.297, 14.34], [-4.783, -8.898, 14.291], [-8.765, -2.072, 14.32], [-5.922, -6.482, 14.366], [-9.952, -8.853, 14.346], [-3.338, -2.103, 14.396], [-3.388, -6.573, 14.422], [-5.977, -2.058, 14.409], [-6.018, 0.172, 16.324], [-8.724, -4.283, 16.384], [-0.703, 0.237, 16.363], [-6.004, -4.331, 16.378], [-7.376, -6.583, 16.377], [-3.365, -8.852, 16.382], [-6.029, -8.89, 16.398], [-8.682, -8.859, 16.407], [-3.375, 0.179, 16.408], [-7.374, -2.064, 16.443], [-2.0, -2.088, 16.438], [-3.33, -4.332, 16.461], [-4.678, -2.036, 16.44], [-10.038, -6.607, 16.458], [-4.7, -6.568, 16.47], [-4.071, -0.912, 18.525], [-4.08, -10.001, 18.491], [-8.083, -7.721, 18.503], [-4.078, -5.451, 18.536], [-8.086, -3.187, 18.52], [-1.366, -0.91, 18.518], [-9.388, -9.988, 18.495], [-5.382, -7.731, 18.518], [-9.383, -5.448, 18.523], [-5.378, -3.186, 18.515], [-6.664, -0.893, 18.497], [-6.667, -9.995, 18.505], [-10.69, -7.735, 18.517], [-6.678, -5.442, 18.496], [-2.655, -3.174, 18.535], [-8.733, -2.077, 20.634], [-4.725, 0.196, 20.615], [-4.719, -8.889, 20.61], [-8.734, -6.617, 20.612], [-4.723, -4.337, 20.626], [-2.006, 0.249, 20.627], [-10.041, -8.835, 20.606], [-6.023, -6.553, 20.605], [-2.01, -4.286, 20.63], [-6.034, -2.014, 20.615], [-3.364, -2.049, 20.634], [-7.383, 0.22, 20.621], [-7.376, -8.856, 20.609], [-3.367, -6.586, 20.616], [-7.377, -4.317, 20.623], [-7.38, -2.058, 22.728], [-3.372, 0.23, 22.704], [-3.372, -8.864, 22.702], [-7.375, -6.577, 22.685], [-3.365, -4.304, 22.712], [-0.712, 0.225, 22.758], [-8.728, -8.818, 22.678], [-4.719, -6.554, 22.706], [-8.73, -4.276, 22.732], [-4.713, -2.013, 22.712], [-2.01, -2.055, 22.764], [-6.042, 0.176, 22.706], [-6.023, -8.889, 22.702], [-10.038, -6.599, 22.713], [-6.031, -4.348, 22.713]]}}], "notes_on_the_results": {"notes": ["the search could add or remove atoms at the chemical potentials given, as if from a reservoir, and the interface energy includes what that gained; had the two crystals been their only source, with pure elements left over, the same cells would give 1.85 J/m², or less if those elements reacted in turn", "the calculated gap is 0.2 to 0.4 eV narrower than the measured one"]}, "run_times": ["structure search with the learned potential PET-MAD, 2 runs (209 to 213 atoms): 719 to 745 s each on 16 vCPUs (Intel Xeon).", "r²SCAN relaxation in our DFT code (213 atoms): 251 s on 60 vCPUs (Intel Xeon).", "r²SCAN single point in our DFT code (213 atoms): 326 s on 60 vCPUs (AMD EPYC).", "r²SCAN relaxation in our DFT code (209 atoms): 1,141 s on 16 vCPUs (Intel Xeon).", "r²SCAN single point in our DFT code (209 atoms): 242 s on 60 vCPUs (Intel Xeon)."]}